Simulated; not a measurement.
{"material": "P6₃/mmc Cr₂AlC(0001) on Fm-3m NdS(100)", "family": "joints between two conductors", "design": {"substrate": "NdS", "film": "Cr2AlC", "fit": 1}, "method": "One abrupt interface between two stoichiometric slabs in vacuum, at 0 K, with the film strained to the substrate. Indices are on the axes of each space group's standard setting. Each crystal was relaxed beforehand in r²SCAN+rVV10 in VASP. The learned potential PET-MAD ranked its faces and endings, and with D3 chose the arrangement, and but for magnetic metals and some other magnets set the film's thinning and inner displacements and each slab's far face, which DFT holds as they are. r²SCAN+rVV10 in our DFT code (PAW, 480 eV, dipole correction) relaxed up to 6 Å on each side of the interface, and the same atoms of each slab alone, for up to three pairs of endings. The values are those of the pair with the highest work of separation less the cost of its two cuts, which is the potential's less what the bare slabs gain in DFT.", "check_against_measurements": {"summary": "The works were compared with published values for 30 pairs. The 6 pairs of solid elements, whose values rest on estimated surface energies, were 0.27 J/m² off (root mean square), but the 24 of a metal on a carbide, nitride or boride, mostly measured as liquid drops and then raised by 28% (the median by which the solid metals' calculated surface energies exceed their liquids' measured surface tensions), were 1.3 J/m² too high on average, and their differences hardly beat predicting none (1.15 against 1.26 J/m²). The work functions of 41 faces, nearly all of elements, were 0.31 eV off, and 0.11 eV too low on average. Works between other compounds, and the distance, are unchecked. About a fifth of the library was added after this comparison: most of its magnets, ordered alloys and semimetals, every crystal of over 24 atoms, and those with Pr, Nd or a noble gas.", "properties": {"work of separation": {"bar": "missed, with an error in a change of 1.18 J/m², against a bar of 0.45 and 1.44 for predicting no change", "least_change_taken_as_resolved": "1.45 J/m²"}, "contact potential": {"bar": "missed, with an error in a change of 0.41 eV, against a bar of 0.30 and 0.82 for predicting no change", "least_change_taken_as_resolved": "0.45 eV"}}}, "warnings": ["Cr₂AlC is taken to have no magnetic order, and so has no spin here, whether or not r²SCAN would give it a moment.", "The 4f electrons of Nd are held in the core, as for a trivalent atom, by pslibrary's PAW files with an added f projector that was set by agreement with VASP.", "Nothing tests how far the two crystals would react in time, or whether this interface could be grown. Other faces, endings or oxygen contents can give very different values."], "substrate": {"formula": "NdS", "space_group": "Fm-3m", "lattice_lengths_A": [5.735, 5.735, 5.735], "face": "(100)", "cells_in_the_ending": 1, "outer_planes_before_relaxing": "NdS, NdS at 2.9 Å", "on_the_relaxed_bare_face": "each element's outermost atom lies at a depth of 0.0 Å for S and 0.3 Å for Nd", "bare_work_function_eV": 2.41}, "film": {"formula": "Cr2AlC", "space_group": "P6_3/mmc", "lattice_lengths_A": [2.824, 2.824, 12.603], "face": "(0001)", "cells_in_the_ending": 1, "outer_planes_before_relaxing": "Cr, C at 1.1 Å, Cr at 2.1 Å", "on_the_relaxed_bare_face": "each element's outermost atom lies at a depth of 0.0 Å for Cr, 1.0 Å for C and 4.2 Å for Al", "note": "The lattice lengths are the unstrained crystal's, and the bare levels the strained film's.", "bare_work_function_eV": 4.74}, "fit": "12 cells of Cr₂AlC(0001) on 5 of NdS(100), with [11-20] along [001], in 82.2 Å² and 146 atoms; the film is strained by +1.5% and −2.3% in the plane and +0.1% along its normal", "values": {"work_of_separation_J_per_m2": 2.23, "shortest_distance_across_A": 2.37, "contact_potential_eV": 2.32}, "standard_errors": {}, "definitions": {"work_of_separation_J_per_m2": "The energy to part the interface into two relaxed slabs, with the film still strained.", "shortest_distance_across_A": "The shortest distance between an atom of the substrate and one of the film.", "contact_potential_eV": "The film's work function less the substrate's, on the bare faces that join."}, "search": ["the learned potential PET-MAD, with D3's dispersion, relaxed 32 placings of 2 pairs of endings, and has a work of separation of 2.02 J/m² for this one", "NdS ends, before relaxing and in one cell of its face, in NdS, NdS at 2.9 Å", "Cr₂AlC ends, before relaxing and in one cell of its face, in Cr, C at 1.1 Å, Cr at 2.1 Å", "the potential has no spin, and was given La in place of Nd"], "other_endings": ["in the same DFT with Cr₂AlC ending in Al, Cr at 2.1 Å, which ranks 0.76 J/m² behind: contact potential +2.10 eV and work of separation 1.42 J/m², with a bare work function of 4.51 eV for Cr₂AlC and Al–Nd nearest across (its joined cell's furthest atom, of Nd, moved 0.56 Å)"], "bonding": "shortest distance across 2.37 Å (Cr–S, the film's atom first); contacts within 1.17 times their covalent radii and 0.7 Å of both atoms' shortest: Cr–S 12.2 per nm² at 2.37–2.53 Å, Cr–Nd 12.2 per nm² at 2.70–3.13 Å", "structure": {"cell_A": [[4.056, 4.056, 0.0], [-12.167, 8.111, 0.0], [0.0, 0.0, 38.4]], "symbols": "Nd S Nd S Nd S Nd S Nd S Nd S Nd S Nd S Nd S Nd S Nd S Nd S Nd S Nd S Nd S Nd S Nd S Nd S Nd S Nd S Nd S Nd S Nd S Nd S Nd S Al Cr C Cr Al Cr C Cr Al Cr C Cr Al Cr C Cr Al Cr C Cr Al Cr C Cr Al Cr C Cr Al Cr C Cr Al Cr C Cr Al Cr C Cr Al Cr C Cr Al Cr C Cr Al Cr C Cr Al Cr C Cr Al Cr C Cr Al Cr C Cr Al Cr C Cr Al Cr C Cr Al Cr C Cr Al Cr C Cr Al Cr C Cr Al Cr C Cr Al Cr C Cr Al Cr C Cr", "substrate_atoms": 50, "positions_from_the_learned_potential_A": [[-8.11, 8.12, 6.91], [-6.08, 10.15, 6.66], [-6.08, 10.14, 9.73], [-8.11, 8.12, 9.74], [-8.11, 8.11, 12.68], [-6.08, 10.14, 12.68], [-6.07, 10.12, 15.68], [-8.11, 12.16, 15.64], [-8.12, 8.11, 18.53], [-6.1, 10.14, 19.18], [-4.06, 4.06, 6.91], [-2.03, 6.09, 6.66], [-2.03, 6.09, 9.73], [-4.06, 4.06, 9.74], [-4.06, 4.06, 12.68], [-2.03, 6.08, 12.68], [-2.04, 6.09, 15.63], [-4.06, 8.11, 15.61], [-4.06, 4.05, 18.61], [-2.0, 6.04, 18.5], [-4.06, 8.12, 6.91], [-6.08, 6.09, 6.66], [-6.08, 6.09, 9.73], [-4.06, 8.12, 9.74], [-4.06, 8.11, 12.68], [-6.08, 6.08, 12.68], [-6.09, 6.09, 15.68], [-8.11, 8.1, 15.61], [-4.04, 8.08, 18.53], [-6.07, 6.06, 19.17], [-0.0, 0.01, 6.91], [2.03, 2.04, 6.66], [2.03, 2.03, 9.73], [-0.0, 0.01, 9.74], [0.0, 0.0, 12.68], [2.03, 2.03, 12.68], [-10.12, 10.12, 15.63], [-0.0, 4.05, 15.55], [-8.11, 12.16, 18.6], [2.0, 2.05, 18.49], [-0.0, 4.06, 6.91], [-2.03, 2.04, 6.66], [-2.03, 2.03, 9.73], [-0.0, 4.06, 9.74], [-0.0, 4.06, 12.68], [-2.03, 2.03, 12.68], [-2.03, 2.02, 15.67], [-4.06, 4.05, 15.64], [0.0, 4.04, 18.45], [-2.03, 2.02, 18.85], [0.55, 3.49, 31.74], [1.0, 5.06, 29.57], [-0.57, 4.61, 28.51], [0.57, 3.47, 27.42], [1.02, 5.03, 25.3], [0.56, 3.49, 23.11], [-0.58, 4.62, 21.96], [1.09, 5.15, 21.01], [-1.48, 1.46, 31.74], [-1.03, 3.03, 29.57], [-2.6, 2.58, 28.51], [-1.46, 1.44, 27.42], [-0.99, 3.02, 25.31], [-1.45, 1.44, 23.22], [-2.6, 2.59, 22.2], [-1.11, 2.96, 21.01], [-8.92, 10.93, 31.74], [-0.35, 0.33, 29.57], [2.13, 3.93, 28.51], [-8.9, 10.91, 27.42], [-0.32, 0.31, 25.31], [-8.94, 10.88, 23.2], [2.11, 3.91, 22.06], [-0.33, 0.32, 21.22], [-8.24, 8.22, 31.74], [-7.78, 9.79, 29.57], [-9.36, 9.34, 28.51], [-8.22, 8.2, 27.42], [-7.78, 9.77, 25.33], [-8.24, 8.23, 23.22], [-9.34, 9.33, 22.06], [-7.69, 9.82, 21.08], [-10.94, 8.9, 31.74], [1.68, 2.36, 29.57], [0.11, 1.9, 28.51], [-10.93, 8.88, 27.42], [1.69, 2.35, 25.31], [-10.89, 8.93, 23.2], [0.14, 1.94, 22.06], [1.73, 2.32, 20.9], [-6.21, 10.25, 31.74], [-9.81, 7.76, 29.57], [-7.33, 11.36, 28.51], [-6.19, 10.23, 27.42], [-9.79, 7.76, 25.33], [-6.19, 10.23, 23.28], [-7.31, 11.36, 22.22], [-9.83, 7.68, 21.08], [-5.54, 7.55, 31.74], [-5.08, 9.12, 29.57], [-6.65, 8.66, 28.51], [-5.52, 7.53, 27.42], [-5.06, 9.1, 25.35], [-5.49, 7.56, 23.27], [-6.66, 8.65, 22.19], [-5.12, 9.17, 21.13], [-7.56, 5.52, 31.74], [-7.11, 7.09, 29.57], [-8.68, 6.63, 28.51], [-7.55, 5.5, 27.42], [-7.09, 7.07, 25.34], [-7.57, 5.48, 23.27], [-8.66, 6.65, 22.19], [-7.05, 7.04, 21.15], [-2.83, 6.87, 31.74], [-6.43, 4.38, 29.57], [-3.95, 7.99, 28.51], [-2.81, 6.85, 27.42], [-6.41, 4.35, 25.34], [-2.82, 6.86, 23.19], [-3.95, 8.0, 22.12], [-6.41, 4.48, 21.11], [-2.16, 4.17, 31.74], [-1.7, 5.74, 29.57], [-3.27, 5.28, 28.51], [-2.14, 4.15, 27.42], [-1.68, 5.72, 25.32], [-2.08, 4.19, 23.18], [-3.26, 5.33, 22.13], [-1.74, 5.78, 20.91], [-4.86, 4.84, 31.74], [-4.41, 6.41, 29.57], [-5.98, 5.96, 28.51], [-4.84, 4.82, 27.42], [-4.37, 6.4, 25.34], [-4.82, 4.81, 23.28], [-5.97, 5.96, 22.3], [-4.5, 6.4, 21.11], [-0.13, 6.19, 31.74], [-3.73, 3.71, 29.57], [-1.25, 7.31, 28.51], [-0.11, 6.17, 27.42], [-3.69, 3.67, 25.32], [-0.15, 6.12, 23.18], [-1.28, 7.3, 22.13], [-3.75, 3.74, 21.24]], "relaxed_positions_A": [[-8.11, 8.12, 6.91], [-6.08, 10.15, 6.66], [-6.08, 10.14, 9.73], [-8.11, 8.12, 9.74], [-8.11, 8.11, 12.68], [-6.08, 10.14, 12.68], [-6.09, 10.14, 15.68], [-8.13, 12.18, 15.5], [-8.15, 8.15, 18.34], [-6.08, 10.13, 19.01], [-4.06, 4.06, 6.91], [-2.03, 6.09, 6.66], [-2.03, 6.09, 9.73], [-4.06, 4.06, 9.74], [-4.06, 4.06, 12.68], [-2.03, 6.08, 12.68], [-2.06, 6.11, 15.59], [-4.07, 8.12, 15.49], [-4.13, 4.12, 18.38], [-1.99, 6.04, 18.38], [-4.06, 8.12, 6.91], [-6.08, 6.09, 6.66], [-6.08, 6.09, 9.73], [-4.06, 8.12, 9.74], [-4.06, 8.11, 12.68], [-6.08, 6.08, 12.68], [-6.08, 6.08, 15.68], [-8.1, 8.09, 15.5], [-4.01, 8.06, 18.32], [-6.1, 6.09, 18.99], [-0.0, 0.01, 6.91], [2.03, 2.04, 6.66], [2.03, 2.03, 9.73], [-0.0, 0.01, 9.74], [0.0, 0.0, 12.68], [2.03, 2.03, 12.68], [-10.11, 10.11, 15.58], [-0.01, 4.06, 15.5], [-8.04, 12.09, 18.39], [2.0, 2.05, 18.37], [-0.0, 4.06, 6.91], [-2.03, 2.04, 6.66], [-2.03, 2.03, 9.73], [-0.0, 4.06, 9.74], [0.0, 4.06, 12.68], [-2.03, 2.03, 12.68], [-2.02, 2.02, 15.66], [-4.03, 4.03, 15.5], [0.01, 4.04, 18.34], [-2.03, 2.03, 18.71], [0.55, 3.5, 31.52], [1.0, 5.07, 29.34], [-0.57, 4.62, 28.28], [0.56, 3.48, 27.19], [1.02, 5.02, 25.1], [0.56, 3.49, 22.94], [-0.57, 4.62, 21.78], [1.08, 5.15, 20.86], [-1.48, 1.47, 31.52], [-1.03, 3.04, 29.34], [-2.6, 2.59, 28.28], [-1.46, 1.45, 27.19], [-0.98, 3.03, 25.1], [-1.46, 1.45, 23.05], [-2.6, 2.59, 22.04], [-1.1, 2.96, 20.86], [-8.92, 10.94, 31.52], [-0.35, 0.34, 29.34], [2.13, 3.94, 28.28], [-8.9, 10.92, 27.19], [-0.31, 0.3, 25.11], [-8.93, 10.88, 23.0], [2.11, 3.9, 21.9], [-0.36, 0.35, 21.02], [-8.24, 8.23, 31.52], [-7.79, 9.8, 29.34], [-9.36, 9.35, 28.28], [-8.22, 8.21, 27.19], [-7.78, 9.77, 25.12], [-8.24, 8.23, 23.02], [-9.34, 9.33, 21.85], [-7.69, 9.83, 20.89], [-10.95, 8.91, 31.52], [1.68, 2.37, 29.34], [0.11, 1.91, 28.28], [-10.93, 8.89, 27.19], [1.69, 2.35, 25.1], [-10.9, 8.92, 23.0], [0.14, 1.94, 21.9], [1.72, 2.32, 20.74], [-6.21, 10.26, 31.52], [-9.81, 7.78, 29.34], [-7.33, 11.38, 28.28], [-6.2, 10.24, 27.19], [-9.78, 7.76, 25.12], [-6.2, 10.25, 23.08], [-7.33, 11.38, 22.01], [-9.83, 7.68, 20.89], [-5.54, 7.56, 31.52], [-5.08, 9.13, 29.34], [-6.65, 8.67, 28.28], [-5.52, 7.54, 27.19], [-5.06, 9.1, 25.14], [-5.5, 7.56, 23.06], [-6.65, 8.66, 21.98], [-5.11, 9.15, 20.94], [-7.57, 5.53, 31.52], [-7.11, 7.1, 29.34], [-8.68, 6.64, 28.28], [-7.55, 5.51, 27.19], [-7.08, 7.07, 25.12], [-7.57, 5.49, 23.06], [-8.67, 6.64, 21.98], [-7.06, 7.05, 20.96], [-2.83, 6.88, 31.52], [-6.43, 4.4, 29.34], [-3.95, 8.0, 28.28], [-2.82, 6.86, 27.19], [-6.41, 4.35, 25.12], [-2.82, 6.86, 22.99], [-3.94, 7.99, 21.91], [-6.4, 4.48, 20.92], [-2.16, 4.18, 31.52], [-1.7, 5.75, 29.34], [-3.27, 5.29, 28.28], [-2.14, 4.16, 27.19], [-1.68, 5.72, 25.12], [-2.08, 4.2, 23.0], [-3.26, 5.31, 21.93], [-1.73, 5.77, 20.75], [-4.86, 4.85, 31.52], [-4.41, 6.42, 29.34], [-5.98, 5.97, 28.28], [-4.84, 4.83, 27.19], [-4.36, 6.4, 25.12], [-4.83, 4.82, 23.09], [-5.97, 5.96, 22.09], [-4.49, 6.39, 20.92], [-0.13, 6.2, 31.52], [-3.73, 3.72, 29.34], [-1.25, 7.32, 28.28], [-0.11, 6.19, 27.19], [-3.68, 3.67, 25.11], [-0.16, 6.13, 23.0], [-1.27, 7.3, 21.93], [-3.73, 3.72, 21.05]], "largest_force_eV_per_A": 0.056}, "run_times": ["structure search with the learned potential PET-MAD and D3 (146 atoms): 149 s on 16 vCPUs (AMD EPYC).", "r²SCAN+rVV10 relaxation of a slab in our DFT code, 5 runs (50 to 146 atoms): 165 to 1,335 s each on 16 vCPUs (Intel Xeon).", "r²SCAN+rVV10 single point of a slab in our DFT code, 5 runs (50 to 146 atoms): 65 to 487 s each on 16 vCPUs (Intel Xeon)."]}